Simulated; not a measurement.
{"formula": "MgCd4O5", "space_group": "I4/mmm", "property": "effective masses", "method": {"name": "r²SCAN without spin–orbit coupling or phonons, as the bare bands' conductivity masses, averaged over each edge's carriers at 300 K", "program": "The DFT code and BoltzTraP2 26.3.1"}, "notes": ["A carrier's mass is the harmonic mean over directions.", "The distance to the next band is the least at one k-point, among the states within 0.1 eV of the edge.", "Coordinates of k are in the reciprocal axes of the conventional cell.", "The remaining notes are on the crystal's structure and ground state.", "Another structure of this formula, one from Alexandria in space group I4/m, lies 15 meV per atom below the crystal.", "The gap of an oxide of Zn, Cd, In or tetravalent Sn in r²SCAN is often half the real one."], "caution": "Some of these results are doubtful; see the notes after them.", "structure": {"cell": {"a": 3.281, "c": 23.119}, "sites": [["Mg", "2a", 0, 0, 0], ["Cd", "4e", 0, 0, 0.1977], ["Cd", "4e", 0, 0, 0.4029], ["O", "2b", 0, 0, 0.5], ["O", "4e", 0, 0, 0.0924], ["O", "4e", 0, 0, 0.3008]], "relaxed_in": "r²SCAN", "starting_structure": "a calculated one from the Alexandria database"}, "values": {"electron_mass_mₑ": 0.2, "electron_masses_by_direction_mₑ": {"in the ab plane": 0.19, "along c": 0.2}, "electron_density_of_states_mass_mₑ": 0.19, "effective_density_of_conduction_states_at_300_K_per_cm3": 2.1e+18, "conduction_bottom_at": "Γ", "distance_to_the_next_conduction_band_eV": 2.46, "hole_mass_mₑ": 1.3, "hole_masses_by_direction_mₑ": {"in the ab plane": 1.2, "along c": 1.6}, "hole_density_of_states_mass_mₑ": 9.5, "effective_density_of_valence_states_at_300_K_per_cm3": 7.3e+20, "valence_top_at": "near k = (0.35, 0.11, 0.01)", "distance_to_the_next_valence_band_eV": 0.0}, "ground_state": {"method": "r²SCAN", "program": "dft", "energy_above_hull_meV_per_atom": 60, "magnetic_order": "none"}, "notes_on_the_results": {"notes": ["The gap of these bands, 0.38 eV, is well under HSE06's with spin–orbit coupling, 1.17, so a light band's mass is probably too light."], "on_the_method": {"known_error": "These bands' gap is far from HSE06's, which our tests don't cover, and a light band's mass can then be off by a factor of two or more."}}, "run_times": {"this_property": ["r²SCAN single point with band energies, 2 runs (10 atoms, 200 k-points): 9 s (bands at 1 k-point) and 13 s (bands at 51 k-points) on 4 vCPUs (AMD EPYC).", "r²SCAN single point with band energies, 5 runs (10 atoms, 200 k-points): from 7 s (bands at 252 k-points) to 13 s (bands at 320 k-points) on 16 vCPUs, summing to 48 s.", "BoltzTraP2, band interpolation and Boltzmann transport (10 atoms, 6 bands, 744 irreducible k-points): 24 s on 4 vCPUs (Intel Xeon).", "Together these used 16 vCPU-minutes."]}}